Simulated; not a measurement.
{"formula": "K3CaMg2F9", "space_group": "P-3m1", "property": "band gap", "method": {"name": "HSE06, without phonons or spin–orbit coupling, but for the values that name the coupling", "program": "dft"}, "values": {"band_gap_eV": 9.15, "gap_type": "indirect", "valence_top_at": "A", "conduction_bottom_at": "Γ", "least_direct_gap_eV": 9.25, "least_direct_gap_at": "Γ", "band_gap_with_spin_orbit_eV": 9.14}, "structure": {"cell": {"a": 5.808, "c": 7.172}, "sites": [["K", "1a", 0, 0, 0], ["K", "2d", "1/3", "2/3", 0.326], ["Ca", "1b", 0, 0, 0.5], ["Mg", "2d", "1/3", "2/3", 0.8453], ["F", "3e", 0.5, 0, 0], ["F", "6i", 0.1753, 0.8247, 0.6832]], "relaxed_in": "r²SCAN", "starting_structure": "a calculated one from the Alexandria database"}, "ground_state": {"method": "r²SCAN", "program": "dft", "energy_above_hull_meV_per_atom": 14, "band_gap_eV": 7.86, "magnetic_order": "none"}, "notes_on_the_results": {"notes": ["The gap with spin–orbit coupling is HSE06's, less the 0.01 eV that the coupling takes from the gap in r²SCAN on this structure."], "on_the_method": {"known_error": "In our tests on 19 halides to which it gave over 6 eV, HSE06 was 2 eV narrower than the measured gap on average."}}, "run_times": {"this_property": ["HSE06 single point with band energies (15 atoms, 36 k-points, bands at 3 k-points): 18 s on 16 vCPUs (Intel Xeon).", "r²SCAN+SOC single point with band energies (15 atoms, 4×4×4 k-mesh, with a search for the band edges over many further k-points): 14 s on 16 vCPUs (Intel Xeon).", "Together these used 8.5 vCPU-minutes.", "Of these, the runs added for a study of the band edges with spin–orbit coupling (methods run: r²SCAN+SOC) used 3.7 vCPU-minutes.", "A calculation may also rest on runs that weren't added for it."]}}